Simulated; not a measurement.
{"formula": "Rb2Li2CeS4", "space_group": "C2/m", "property": "band gap", "method": {"name": "HSE06, without phonons or spin–orbit coupling, but for the values that name the coupling", "program": "dft", "known_error": "In our three tests on gaps that end in an empty f level, HSE06 without spin–orbit coupling lay 0 to 1.1 eV above the measured optical gap."}, "notes": ["The change that spin–orbit coupling makes to the gap is from HSE06 made self-consistent with it.", "Coordinates of k are in the reciprocal axes of the conventional cell.", "The remaining notes are on the crystal's structure and ground state.", "r²SCAN leaves the 4f electron of trivalent Ce at the Fermi level, which can make an insulator a metal. A partly filled 4f shell has several states in r²SCAN, and a calculation can end in one that is up to 0.1 eV per atom above the lowest."], "caution": "The crystal's structure or ground state is in some doubt; see the notes after the results.", "values": {"band_gap_eV": 2.21, "gap_type": "indirect", "valence_top_at": "zone-boundary point k = (1, 0, −0.5)", "conduction_bottom_at": "zone-boundary point k = (0.5, 0.5, −0.5)", "least_direct_gap_eV": 2.47, "least_direct_gap_at": "zone-boundary point k = (1, 0, −0.5)", "band_gap_with_spin_orbit_eV": 2.11, "least_direct_gap_with_spin_orbit_eV": 2.34}, "structure": {"cell": {"a": 14.881, "b": 4.135, "c": 7.592, "beta": 109.71}, "sites": [["Rb", "4i", 0.1382, 0, 0.5623], ["Li", "4i", 0.3182, 0, 0.0116], ["Ce", "2a", 0, 0, 0], ["S", "4i", 0.1935, 0, 0.1592], ["S", "4i", 0.4822, 0, 0.2265]], "relaxed_in": "r²SCAN+rVV10", "starting_structure": "a calculated one from the Alexandria database"}, "ground_state": {"method": "r²SCAN+rVV10", "program": "dft", "energy_above_hull_meV_per_atom": 0, "band_gap_eV": 1.31, "magnetic_order": "none"}, "notes_on_the_results": {"notes": ["The remaining notes are on the crystal's structure and ground state.", "Its Ce comes out tetravalent, with no moment, which is doubtful in a compound without N, O, F or Cl: in our tests Ce was trivalent in all 30 such compounds that had a gap and a measured structure, though most of their formulas ask for that. So the real crystal, if it exists, may have moments on Ce, and then a narrower gap or none, whatever the method's usual error."]}, "run_times": {"this_property": ["HSE06 single point with band energies, 2 runs (9 atoms, bands at 4 k-points): 76 s (36 k-points) and 94 s (80 k-points) on 16 vCPUs (AMD EPYC).", "r²SCAN+SOC single point with band energies (9 atoms, 36 k-points, with a search for the band edges over many further k-points): 26 s on 16 vCPUs (Intel Xeon).", "HSE06+SOC single point with band energies (9 atoms, 36 k-points, bands at 2 k-points): 3.7 min on 16 vCPUs (AMD EPYC).", "r²SCAN single point, 2 runs (9 atoms): 7 s (48 k-points) and 13 s (200 k-points) on 4 vCPUs (AMD EPYC).", "r²SCAN single point with band energies, 2 runs (9 atoms, 48 k-points): 7 s (bands at 10 k-points) and 15 s (bands at 89 k-points) on 4 vCPUs (AMD EPYC).", "Together these used 1.9 vCPU-hours."]}}